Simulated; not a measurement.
{"formula": "RbKCeBr6", "space_group": "P-31c", "property": "effective masses", "method": {"name": "r²SCAN+rVV10 without spin–orbit coupling or phonons, as the bare bands' conductivity masses, averaged over each edge's carriers at 300 K", "program": "The DFT code and BoltzTraP2 26.3.1", "known_error": "Our tests don't cover masses that fail their checks, or that are from a gap under 0.1 eV."}, "notes": ["Values are capped at 50 mₑ. A heavier mass is only rough, and the interpolation's noise can make it far too light.", "The remaining notes are on the crystal's structure and ground state.", "r²SCAN leaves the 4f electron of trivalent Ce at the Fermi level, which can make an insulator a metal. A partly filled 4f shell has several states in r²SCAN, and a calculation can end in one that is up to 0.1 eV per atom above the lowest.", "The gap of a halide in r²SCAN+rVV10 is typically 25 to 35% too narrow, by our tests."], "caution": "Some of these results are doubtful; see the notes after them.", "values": {"electron_mass_mₑ": null, "hole_mass_mₑ": null}, "structure": {"cell": {"a": 8.041, "c": 12.926}, "sites": [["Rb", "2b", 0, 0, 0], ["K", "2c", "1/3", "2/3", 0.25], ["Ce", "2d", "2/3", "1/3", 0.25], ["Br", "12i", 0.0443, 0.3888, 0.6262]], "relaxed_in": "r²SCAN+rVV10", "starting_structure": "a calculated one from the Alexandria database"}, "ground_state": {"method": "r²SCAN+rVV10", "program": "dft", "energy_above_hull_meV_per_atom": 48, "magnetic_order": "none"}, "notes_on_the_results": {"notes": ["Carrier masses, by BoltzTraP2 on the DFT code's bands in r²SCAN+rVV10 without spin–orbit coupling, whose gap is 1.45 eV. They are averaged over the carriers in all of a band edge's valleys at 300 K, with one relaxation time. Below, k is in the reciprocal axes of the conventional cell. The figures in these notes are only a guide, and aren't given as values.", "Electrons, whose edge lies at M: over 89000 mₑ in the ab plane and 32000 along c, with a harmonic mean of 56000. Their band comes within 0.02 eV of that edge at a point near k = (0.67, −0.33, 0.33), where the gap counts as direct. Their density-of-states mass, with all bands and valleys, is 36.1 mₑ. Two bands meet at the edge, to within 5 meV.", "Holes, whose edge lies at a point near k = (0.67, −0.33, 0.33): 12.6 mₑ in the ab plane and 2.94 along c, with a harmonic mean of 6.00. Their density-of-states mass, with all bands and valleys, is 9.74 mₑ. At the edge's own wavevector, the next band lies 0.07 eV lower. Among the states within 0.1 eV of the edge, that vertical distance falls to zero.", "The interpolation failed our checks on a uniform k-mesh of 81 points, so these masses are from one of 700, with any finer points near the band edges.", "These masses aren't settled, since they fail our usual checks: the electrons' interpolated slopes are too far from the calculated ones.", "The remaining notes are on the crystal's structure and ground state.", "Its Ce comes out tetravalent, with no moment, which is doubtful in a compound without N, O, F or Cl: in our tests Ce was trivalent in all 30 such compounds that had a gap and a measured structure, though most of their formulas ask for that. So the real crystal, if it exists, may have moments on Ce, and then a narrower gap or none, whatever the method's usual error."]}, "run_times": {"this_property": ["r²SCAN+rVV10 single point with band energies, 32 runs (18 atoms, 18 k-points): from 10 s (bands at 16 k-points) to 4.2 min (bands at 760 k-points) on 16 vCPUs, summing to 39 min.", "r²SCAN+rVV10 single point with band energies, 3 runs (18 atoms, 18 k-points): from 14 s (bands at 1 k-point) to 15 s (bands at 2 k-points) on 4 vCPUs (Intel Xeon), summing to 44 s.", "BoltzTraP2, band interpolation and Boltzmann transport (18 atoms, 25 bands, 369 irreducible k-points): 11 s on 4 vCPUs (AMD EPYC).", "BoltzTraP2, band interpolation and Boltzmann transport, 2 runs (18 atoms, 25 bands): 63 s (1,215 irreducible k-points) and 6.8 min (3,795 irreducible k-points) on 32 vCPUs.", "Together these used 15 vCPU-hours."]}}